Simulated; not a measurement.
{"formula": "NaAlH4", "space_group": "I4_1/a", "property": "lattice thermal conductivity", "of": {"temperature_K": 300}, "method": {"name": "the phonons' Boltzmann equation with three-phonon, four-phonon and isotope scattering, and wave-like tunnelling between branches, on forces from r²SCAN", "program": "The DFT code, phono3py 4.13 and FourPhonon 1.3, with our own scripts for the force constants", "known_error": "In our test of r²SCAN near 300 K on 44 crystals that are bonded in three dimensions, it lay typically 13% above single crystals' measured values and 50% above polycrystals', and one in ten was off by a factor of 2. None of those was a metal or a magnet, or held hydrogen."}, "notes": ["The conductivity is a mean over directions, for the perfect lattice as it is at 0 K, whether or not that survives to this temperature.", "The force constants were fitted to the forces in 118 randomly displaced supercells, with Born charges found by perturbation theory with r²SCAN.", "The strongest bonds set the cubic forces' share, which says little of a loosely held atom.", "The carriers' medians are weighted by the heat that each mode carries, and that of the free path needn't be the product of the other two. These medians follow whichever modes still carry the heat, so more scattering can raise them.", "Branches are counted from the lowest at each wavevector.", "The phonons' mesh has 810 wavevectors, and a listed mode's share of the heat is that of all its equivalent wavevectors together. The modes nearest Γ also stand for the longer waves that the mesh misses, so their shares, and those of the lowest frequencies, depend on the mesh. The four-phonon rates are sampled at random, so the lifetime and share of a mode that is scattered mostly that way can be far off.", "Tunnelling between branches is in the conductivity, and is left out of the shares of the heat and of the medians.", "Hydrogen's zero-point motion is large, and its effect on the force constants is left out. In our test, r²SCAN gave LiH 1.5 times its measured conductivity, and NaH 3 times a pressed pellet's.", "Wavevectors q are in the reciprocal axes of the conventional cell.", "The remaining notes are on the crystal's structure and ground state.", "The gap in r²SCAN is typically 20 to 30% too narrow, by our tests."], "caution": "The crystal's structure or ground state is in some doubt; see the notes after the results.", "structure": {"origin_choice": 2, "cell": {"a": 4.957, "c": 11.052}, "sites": [["Na", "4a", 0, 0.25, 0.125], ["Al", "4b", 0, 0.25, 0.625], ["H", "16f", 0.1403, 0.013, 0.7055]], "relaxed_in": "r²SCAN", "starting_structure": "a measured one from the Crystallography Open Database"}, "values": {"conductivity_W_per_m_K": 2.9, "conductivity_by_axis_W_per_m_K": {"a": 3.1, "b": 3.1, "c": 2.4}, "isotopically_pure_conductivity_W_per_m_K": 2.9, "conductivity_in_100_nm_grains_W_per_m_K": 2.6, "conductivity_by_axis_within_one_100_nm_grain_W_per_m_K": {"a": 2.8, "b": 2.8, "c": 2.2}, "frequency_below_which_heat_is_carried_in_100_nm_grains_cm-1": {"50%": 100, "90%": 432}, "percent_of_heat_by_the_lowest_three_branches_in_100_nm_grains": 58, "lattice_thermal_diffusivity_mm2_per_s": 1.5, "isochoric_heat_capacity_MJ_per_m3_K": 1.89, "heat_carriers": {"median_free_path_nm": 6.6, "median_speed_km_per_s": 2.9, "median_lifetime_ps": 2.5, "percent_of_heat_capacity_that_carries_half_the_heat": 3.7}, "frequency_below_which_heat_is_carried_cm-1": {"50%": 96, "90%": 405}, "percent_of_heat_by_frequency_cm-1": {"0 to 100": 53, "100 to 200": 37, "200 to 300": 0, "300 to 400": 0, "400 to 500": 5, "500 to 600": 3, "over 600": 3}, "percent_of_heat_by_branch": {"1": 19, "2": 19, "3": 23, "4": 3, "5": 7, "6": 5, "7 to 36": 23}, "modes_that_carry_the_most_heat": [{"branch": 3, "at": "q = (1/9, 0, 0)", "equivalent_wavevectors": 4, "frequency_cm-1": 43, "speed_km_per_s": 5.8, "lifetime_ps": 9.7, "percent_of_heat": 4.0}, {"branch": 3, "at": "q = (1/9, 0, 1/5)", "equivalent_wavevectors": 8, "frequency_cm-1": 52, "speed_km_per_s": 5.4, "lifetime_ps": 5.0, "percent_of_heat": 2.8}, {"branch": 2, "at": "q = (1/9, 1/9, 0)", "equivalent_wavevectors": 4, "frequency_cm-1": 35, "speed_km_per_s": 3.6, "lifetime_ps": 16, "percent_of_heat": 2.1}, {"branch": 1, "at": "q = (1/9, 0, 1/5)", "equivalent_wavevectors": 8, "frequency_cm-1": 30, "speed_km_per_s": 3.1, "lifetime_ps": 9.2, "percent_of_heat": 1.7}, {"branch": 3, "at": "q = (0, 0, 1/5)", "equivalent_wavevectors": 2, "frequency_cm-1": 30, "speed_km_per_s": 5.0, "lifetime_ps": 15, "percent_of_heat": 1.7}, {"branch": 1, "at": "q = (1/9, 0, 0)", "equivalent_wavevectors": 4, "frequency_cm-1": 24, "speed_km_per_s": 3.2, "lifetime_ps": 12, "percent_of_heat": 1.5}, {"branch": 2, "at": "q = (1/9, 0, 0)", "equivalent_wavevectors": 4, "frequency_cm-1": 25, "speed_km_per_s": 3.8, "lifetime_ps": 8.3, "percent_of_heat": 1.4}, {"branch": 2, "at": "q = (1/9, 0, 1/5)", "equivalent_wavevectors": 8, "frequency_cm-1": 33, "speed_km_per_s": 3.5, "lifetime_ps": 5.6, "percent_of_heat": 1.3}], "heat_capacity_weighted_anharmonic_linewidth_percent_of_frequency": 2.9, "cubic_forces_at_classical_thermal_displacements_percent_of_harmonic": 21, "four_phonon_percent_of_heat_carrying_phonons_scattering": 20, "tunnelling_percent_of_conductivity": 12}, "ground_state": {"method": "r²SCAN", "program": "dft", "energy_above_hull_meV_per_atom": 0, "magnetic_order": "none"}, "notes_on_the_results": {"notes": ["The conductivity would be 32% higher without four-phonon scattering, and 2% lower in the relaxation-time approximation.", "Our own correction for the longest sound waves, which phono3py's mesh samples poorly, gives 8% of the conductivity.", "The grains' walls are taken to scatter every phonon. The conductivity in grains includes 0.33 W/(m K) of tunnelling, which was calculated again with the walls' scattering added to the modes' widths. The values by axis within one grain include tunnelling.", "Tunnelling isn't calculated again for the mean values without four-phonon scattering and with one isotope of each element, but is held at 0.33 W/(m K).", "By the fitted force constants, the lowest optical mode at Γ is 128 cm⁻¹, moving the atoms mostly perpendicular to c, with 90% of its kinetic energy on Na; and the lowest mode of the waves that double the cell, at the zone-boundary point q = (0, 0, 1), is 80 cm⁻¹, moving the atoms mostly perpendicular to c, with 57% of its kinetic energy on Na and 38% on Al. A mode can be low because its atoms are heavy, so these shares needn't show which atom is held most loosely.", "A separate calculation of its harmonic spectrum, by frozen waves, found no imaginary mode at its own wavevectors.", "The remaining notes are on the crystal's structure and ground state.", "Its volume ends 5% smaller than in the measured structure from which it began, which is beyond the usual error.", "Only estimates put some other structures of this formula higher, so one may still be lower. They rest partly on a stored DFT result in the DFT code's r²SCAN, and partly on structures that a learned potential relaxed, and DFT didn't."]}, "run_times": {"this_property": ["Drawing of randomly displaced supercells: 2 s on 4 vCPUs (AMD EPYC).", "r²SCAN single point, 96 runs: from 4 s (48 atoms, 12 k-points) to 10 s (60 atoms, 24 k-points) on 16 vCPUs (AMD EPYC), summing to 9.9 min.", "r²SCAN single point, 26 runs (36 atoms): from 8 s (16 k-points) to 11 s (18 k-points) on 4 vCPUs (AMD EPYC), summing to 4.1 min.", "r²SCAN DFPT permittivity and Born charges with their ground state (12 atoms, 75 k-points, further k-points of its own for the field's response): 8 s on 4 vCPUs (Intel Xeon Platinum 8259CL).", "phono3py and FourPhonon, phonon Boltzmann transport with three-phonon scattering and randomly sampled four-phonon processes, after a fit of force constants to given forces (12 atoms, 810 three-phonon q-points): 3.3 min on 16 vCPUs (Intel Xeon).", "Together these used 3.8 vCPU-hours."]}}